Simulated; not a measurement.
{"formula": "LiInBr4", "space_group": "P-42c", "property": "spin–orbit splittings at the band edges", "method": {"name": "r²SCAN with spin–orbit coupling", "program": "dft", "known_error": "In our tests on 11 semiconductors with no atom heavier than tellurium, r²SCAN's split-off energies were typically 5% under the measured ones (in Carrier and Wei, arXiv:cond-mat/0403409), while its gaps are usually too narrow, and its spin splittings have had only one test against measurement (Sakano et al., arXiv:1205.3005)."}, "notes": ["The bands, and so the gap, were made self-consistent with spin–orbit coupling, with no atom moved.", "The remaining notes are on the crystal's structure and ground state.", "The gap of a halide in r²SCAN+rVV10 is typically 25 to 35% too narrow, by our tests."], "structure": {"cell": {"a": 5.735, "c": 11.373}, "sites": [["Li", "2e", 0, 0, 0], ["In", "2b", 0.5, 0, 0.25], ["Br", "8n", 0.2622, 0.252, 0.6224]], "relaxed_in": "r²SCAN+rVV10", "starting_structure": "a calculated one, made by putting other elements into a structure from the Materials Project or the Crystallography Open Database and relaxing it with the learned potential PET-OMat"}, "values": {"r²SCAN_gap_without_the_coupling_eV": 3.39, "r²SCAN_gap_with_the_coupling_eV": 3.26, "valence_top_at": "Γ", "conduction_bottom_at": "Γ", "valence_spin_splitting_meV": 0, "valence_spin_splitting_coefficient_α_eV_Å": "under 0.05", "conduction_spin_splitting_meV": 0, "conduction_spin_splitting_coefficient_α_eV_Å": "under 0.05"}, "ground_state": {"method": "r²SCAN+rVV10", "program": "dft", "energy_above_hull_meV_per_atom": 45, "magnetic_order": "none"}, "notes_on_the_results": {"notes": ["Without the coupling, the valence edge at Γ has three levels within 37 meV. With it, the second pair of levels there lies 23 meV lower than the first, and the third 396 meV lower. The closest fit to one threefold level has a split-off energy of 383 meV. That doesn't count as a value, since without the coupling another level lies 349 meV lower, and the coupling here may be strong enough to mingle the two.", "Without the coupling, the conduction edge isn't a threefold level that lies clear of the other bands, so it gets no split-off energy.", "Spins at the valence edge: the band's two branches lie within 1 meV of each other. Near Γ they have no splitting that is linear in k, or one with a coefficient under 0.05 eV Å. The fit gives about 0.038, which is too small to be resolved here.", "Spins at the conduction edge: the band's two branches lie within 1 meV of each other. Near Γ they have no splitting that is linear in k, or one with a coefficient under 0.05 eV Å. The fit gives about 0.041, which is too small to be resolved here."]}, "run_times": {"this_property": ["r²SCAN single point, 2 runs (12 atoms): 14 s (100 k-points) and 18 s (32 k-points) on 4 vCPUs (Intel Xeon).", "r²SCAN single point with band energies, 2 runs (12 atoms, 32 k-points): 39 s (bands at 20 k-points) and 43 s (bands at 42 k-points) on 4 vCPUs (Intel Xeon).", "r²SCAN+SOC single point with band energies (12 atoms, 32 k-points, with a search for the band edges over many further k-points): 60 s on 16 vCPUs (Intel Xeon).", "Together these used 24 vCPU-minutes."]}}